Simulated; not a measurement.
{"formula": "ZnBr2", "space_group": "I4_1/acd", "property": "point defect", "of": {"defect": "Al on Zn's site"}, "method": {"name": "r²SCAN+rVV10 supercell at one k-point, searched from several starting structures in PBEsol, corrected for its size, and set against HSE06's band edges", "program": "VASP 6.6.1, with our DFT code for the band edges and the permittivity, and pydefect 0.10.1 for the correction"}, "notes": ["Charges from +1 to −1 were calculated, in a supercell of 48 atoms whose images lie 11.2 Å apart. There, at one mean-value k-point, away from Γ, VASP relaxed twelve defect structures with PBEsol, and then, with r²SCAN+rVV10, the best at each charge that the defect held. A relaxation stops, often at its first step in the second functional, once it is predicted to gain under 4 meV more in the first or 8 meV in the second, and that gain is counted. One that runs out of steps may have up to 50 meV left. The size correction (after Kumagai and Oba) uses a static permittivity of 4.9 to 5.4 by axis.", "The remaining notes are on the crystal's structure and ground state.", "The gap of a halide in r²SCAN+rVV10 is typically 25 to 35% too narrow, by our tests."], "caution": "Some of these results are doubtful; see the notes after them.", "structure": {"origin_choice": 2, "cell": {"a": 11.204, "c": 21.837}, "sites": [["Zn", "32g", 0.1159, 0.1244, 0.3128], ["Br", "16d", 0, 0.25, 0.0042], ["Br", "16e", 0.2429, 0, 0.25], ["Br", "32g", 0.0082, -0.0015, 0.8755]], "relaxed_in": "r²SCAN+rVV10", "starting_structure": "a measured one from the Crystallography Open Database"}, "values": {"host_band_gap_eV": 4.51, "stable_charges": [1, -1], "transition_levels": [{"charges": "+1/-1", "above_valence_band_eV": 3.6, "below_conduction_band_eV": 0.91}], "formation_energy_with_fermi_level_at_valence_band_top_eV": {"+1": -2.21, "0": 1.96, "-1": 4.99}, "formation_energy_with_fermi_level_in_mid_gap_eV": 0.05, "growth_for_these_energies": {"favours_the_defect": "most", "chemical_potentials_from_elements_at_0_K_eV": {"Al": -0.43, "Zn": 0.0}, "in_equilibrium_with": ["elemental Zn", "solid AlBr₃ (structure by analogy)"]}}, "ground_state": {"method": "r²SCAN+rVV10", "program": "our DFT code", "energy_above_hull_meV_per_atom": 0, "magnetic_order": "none"}, "notes_on_the_results": {"notes": ["Aligned by the mean electrostatic potential, HSE06's valence-band top lies 0.48 eV below r²SCAN+rVV10's, and its conduction-band bottom 0.30 eV above r²SCAN+rVV10's, whose gap is 3.73 eV with the supercell's settings. Unless it is said below, a deep level stays put while those edges move, so its depth changes by that edge's shift.", "The level (+1/−1) takes more than one electron at once (negative U), and there the charge 0 lies 0.58 eV higher.", "At a charge of +1, it has 4 Br at 2.32 Å, where Zn had 4 Br at 2.41 Å. At a charge of −1, it has 1 Zn at 2.42 Å and 3 Br at 2.44 to 2.47 Å, where Zn had 4 Br at 2.41 Å (of which 1 Br is now 4.11 Å away), and lies 1.7 Å off the site, and one Zn atom has moved 0.8 Å towards the defect's site.", "These further numbers aren't settled. At a charge of 0 the search for a trapped electron found one that is bound by 1.08 eV, but only 24% of it lies on its leading atom. The distortion that traps the electron costs 2.03 eV, so that its light would peak at 1.41 eV.", "Br₂ is taken as no richer than at 1000 K and 1 bar, and all else is at 0 K. With the Fermi level less than 2.21 eV above the valence-band top its energy is below zero, so it would form until it had pushed the Fermi level back.", "Only the nearest neighbours are listed, so longer bonds may be left out. HSE06 often makes so wide a gap too narrow, by a few tenths of an eV or, in the widest, by over 2 eV, so levels may lie further from one edge or both than is given, and one just inside the true gap may be missed. The edges' error also passes into the formation energies of charged states, and of those with a shallow or localised carrier.", "Another form of this crystal is 1 meV per atom lower, so this one may be unstable to a distortion that this supercell can't hold."], "on_the_method": {"known_error": "Twenty donors' levels were 0.15 eV from measured ones on average, but the seven deeper than 0.1 eV were 0.4 off and the worst 1.4; formation energies were 0.5 eV off for Schottky and Frenkel pairs, nearly all in halides, and a like calculation of neutral oxygen vacancies was 0.8 eV off."}}, "run_times": {"this_property": ["Our DFT code, r²SCAN single point (48 atoms, 2×2×2 k-mesh): 24 s on 4 vCPUs (AMD EPYC).", "Our DFT code, r²SCAN single point (48 atoms, 32 k-points): 14 s on 16 vCPUs (AMD EPYC).", "Our DFT code, r²SCAN single point with band energies, 3 runs (48 atoms): from 7 s (2×2×2 k-mesh, bands at 3 k-points) to 24 s (2×2×2 k-mesh, bands at 20 k-points) on 16 vCPUs (AMD EPYC), summing to 40 s.", "Our DFT code, HSE06 single point (48 atoms, 9 k-points): 2.9 min on 32 vCPUs (Intel Xeon).", "Our DFT code, r²SCAN DFPT Γ-point phonons, permittivity and Born charges with their ground state (48 atoms, 2×2×2 k-mesh, further k-points of its own for the field's response): 82 s on 16 vCPUs (AMD EPYC).", "pydefect, finite-size charge corrections, 18 runs: 2 to 4 s each on 4 vCPUs, summing to 40 s.", "Its runs, timed or not, include those on the perfect crystal, and any on an element, but not those behind its hull of competing phases."]}}